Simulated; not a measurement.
{"formula": "Sr3Mn2GaO9", "space_group": "P-3m1", "property": "magnetic ground state among collinear orders", "method": {"name": "r²SCAN+U (U = 1.7 eV on Mn)", "program": "dft", "known_error": "On oxides and halides with a U in our tests, it told rightly whether a magnet has a net moment or is an antiferromagnet in 158 of 184, missed measured ordered moments by 0.3 μB on average, and gave an order to 10 of 11 that really have none. Its competing phases and elements may have used any of our builds. Put on one zero, their energies agreed within 0.13 meV per atom in nine of ten, but about one magnetic run in fifty ended in another state."}, "notes": ["The moments are spins alone, and a site's is that within a sphere whose radius is about 0.4 of its atom's shortest bond.", "A label such as O1 counts that element's sites, in the structure's order."], "caution": "Some of these results are doubtful; see the notes after them.", "structure": {"cell": {"a": 5.424, "c": 6.65}, "sites": [["Sr", "1a", 0, 0, 0], ["Sr", "2d", "1/3", "2/3", 0.3326], ["Mn", "2d", "1/3", "2/3", 0.8304], ["Ga", "1b", 0, 0, 0.5], ["O", "3e", 0.5, 0, 0], ["O", "6i", 0.1698, 0.8302, 0.6715]], "relaxed_in": "r²SCAN+U (U = 1.7 eV on Mn)", "starting_structure": "a calculated one from the Alexandria database"}, "values": {"magnetic_order": "ferromagnetic", "kind_of_order_is_decided_in_this_method": false, "net_moment_μB_per_formula_unit": 7.0, "magnetisation_T": 0.48, "site_moments_μB": {"Mn": 2.49, "O1": 0.18, "O2": 0.11}, "spin_polarisation_at_fermi_level_percent": -99, "whole_band_gap_of_the_insulating_spin_eV": 0.91, "list_of_orders": [{"order": "parallel spins", "energy_meV_per_magnetic_atom": 0}, {"order": "spins opposed in 1/6 of the Mn–Mn pairs at 3.86 Å and 1/3 at 5.40 Å", "energy_meV_per_magnetic_atom": 8.0}, {"order": "spins opposed in none of the Mn–Mn pairs at 3.86 Å and all at 5.40 Å", "energy_meV_per_magnetic_atom": 11.6}, {"order": "spins opposed in all of the Mn–Mn pairs at 3.86 Å and none at 5.40 Å", "energy_meV_per_magnetic_atom": 14.0}]}, "ground_state": {"method": "r²SCAN+U", "program": "dft", "energy_above_hull_meV_per_atom": 51}, "notes_on_the_results": {"notes": ["By their coarse meshes of k-points, the list's energies can be several meV off.", "The polarisation is averaged over about 0.1 eV, and is negative since it favours the minority spin.", "The magnetic order is undecided, since the lowest states are too close to rank with confidence. One of them has opposed spins and no net moment, and the values are for another. The pairs that O bridges at over 140° are Mn–O–Mn at 3.86 Å (180°).", "This is the lowest state found from 15 collinear starts. The list's distances and energies, per Mn, are from rougher runs with fewer k-points, on the structure relaxed from parallel spins. With the two compared states relaxed and with the full k-points, the best other state (spins opposed in all of the pairs at 3.86 Å and none at 5.40 Å) lies 3.9 meV per Mn higher. The list leaves out further states, from +14.9 up.", "The electrons with a U may settle in several states, and this is the lowest that a search found in this cell.", "The ground state's Fermi level lies about 0.4 eV below a gap of about 0.4 eV, with 1 hole between them for every 15 atoms. It is a half-metal, with its gap in the majority spin.", "The crystal comes out as a metal with its U, which suits insulators: a U favours moments, and an order of charges or orbitals that would open a gap can be missed."]}}